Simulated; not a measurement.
{"material": "amorphous Sr₀.₇Al₀.₃O₀.₉₉N₀.₁₁ on Ge", "family": "amorphous insulators on silicon, germanium and other cubic channels", "design": {"channel": "Ge", "host": "Sr", "guest": "Al", "share": 0.3, "nitrogen": 0.1}, "what": "one cell of amorphous Sr₀.₇Al₀.₃O₀.₉₉N₀.₁₁", "formula": "Al16Sr37N6O52", "method": "Quenched from the melt with the learned potential PET-MAD, which also gave the vibrations, and relaxed with its cell in r²SCAN (our DFT code). The gap with vibrations is from one snapshot, so its difference from the gap at rest is noisy. A gap is at Γ. It passes over one filled level for every 20 anions, and up to as many empty ones that are spread over fewer than ten atoms. Our DFT code is version 0.2.0, and VASP is version 6.6.1, in our patched build r10. PET-MAD gives forces in two ways, as the gradient of its energy and by a quicker direct prediction, which needn't agree with it. This cell was quenched with the gradient, and the glasses in the method's own check against measurements with the direct forces. The optical permittivity is from r²SCAN in VASP.", "check_against_measurements": {"summary": "This method failed its check, against internal photoemission from one group on 12 channels and photoemission from seven groups on silicon. Between channels, a change in the insulator's conduction edge over the channel's valence edge was 0.68 eV off (root mean square), where 0.5 was allowed and predicting no change gives 0.70. A change of insulator was 0.69 eV off for electrons, against 0.64, and 0.87 for holes, against 0.92. Without silica, both were about twice as far off as predicting no change. Against internal photoemission, the conduction edges of insulators other than silica lay 0.5 eV too low on silicon, on average, and 0.5 eV too high on germanium. Barriers for holes were 0.7 eV too high on average, and Al₂O₃'s and HfO₂'s on silicon 0.9 to 2.3 eV too high. Nine of the alloy channels weren't compared, SiGe among them. The channel's gap, which the barrier for electrons subtracts, is unchecked, as are the density, the permittivity and the bonds.", "properties": {}}, "caveats": ["By our own rule, a cell is partly crystallised if its cations' strongest Bragg peak is over half a perfect crystal's. Glassy ones have 0.15 to 0.4 of it, and some lie between.", "The hybrid's gaps of these glasses can miss those of real films by about 2 eV either way. Silica's is 9.9 eV against a measured 8.9 (Afanas'ev and Stesmans, 2000)."], "quench_ps": 14.1, "partly_crystallised": false, "density_g_cm3": 4.275, "optical_permittivity_zz": 3.327, "gap_ev": {"r2scan": 2.874, "hse06": 3.657, "dielectric_dependent_pbe0": 4.78, "dielectric_dependent_pbe0_with_vibrations": 5.115}, "cations": {"Al": {"anions_around": 4.0, "median_bond_angstrom": 1.798}, "Sr": {"anions_around": 5.892, "median_bond_angstrom": 2.557}}, "largest_force_left_ev_angstrom": 0.008, "structure_from_learned_potential": {"lattice_angstrom": [[12.159, 0.0, 0.0], [0.0, 12.159, 0.0], [0.0, 0.0, 12.159]], "sites_fractional": [["O", 0.492, 0.7535, 0.5787], ["Al", 0.501, 0.6706, 0.7004], ["O", 0.8671, 0.9475, 0.4747], ["N", 0.8408, 0.2638, 0.1442], ["Al", 0.894, 0.4447, 0.8631], ["O", 0.434, 0.7545, 0.7997], ["Al", 0.5607, 0.2433, 0.3852], ["O", 0.0767, 0.88, 0.5871], ["O", 0.2866, 0.0801, 0.1484], ["Sr", 0.6256, 0.4931, 0.8595], ["O", 0.8151, 0.2453, 0.5462], ["Sr", 0.4567, 0.3795, 0.1899], ["O", 0.6429, 0.6119, 0.4057], ["Sr", 0.1417, 0.7511, 0.4215], ["O", 0.2414, 0.8155, 0.0364], ["O", 0.6636, 0.6504, 0.0084], ["O", 0.3082, 0.8285, 0.3229], ["Sr", 0.6642, 0.1908, 0.9011], ["Al", 0.1918, 0.3297, 0.6372], ["O", 0.9862, 0.455, 0.2057], ["Sr", 0.0154, 0.6279, 0.6761], ["Al", 0.9308, 0.893, 0.5924], ["Al", 0.5331, 0.893, 0.5682], ["Sr", 0.7857, 0.7297, 0.8352], ["Sr", 0.711, 0.7237, 0.5539], ["Sr", 0.2888, 0.8291, 0.6828], ["O", 0.4932, 0.9001, 0.0273], ["O", 0.2483, 0.5591, 0.9929], ["Al", 0.1712, 0.1532, 0.0907], ["Sr", 0.5344, 0.9334, 0.8391], ["O", 0.9642, 0.9376, 0.2244], ["O", 0.2727, 0.4243, 0.2358], ["Sr", 0.1042, 0.6906, 0.9779], ["O", 0.653, 0.9087, 0.6524], ["O", 0.2846, 0.6041, 0.4132], ["Sr", 0.2764, 0.6312, 0.2039], ["O", 0.008, 0.5841, 0.476], ["Sr", 0.2997, 0.9892, 0.9552], ["O", 0.9264, 0.5845, 0.8797], ["Sr", 0.6693, 0.3655, 0.6197], ["O", 0.2143, 0.9956, 0.7731], ["Sr", 0.3854, 0.9982, 0.385], ["Sr", 0.8468, 0.5879, 0.0736], ["N", 0.0839, 0.2214, 0.1903], ["O", 0.9383, 0.7997, 0.0327], ["Sr", 0.4704, 0.718, 0.3686], ["N", 0.702, 0.1948, 0.3422], ["Sr", 0.0032, 0.083, 0.3521], ["Sr", 0.1287, 0.2025, 0.8509], ["O", 0.4299, 0.5471, 0.6851], ["O", 0.1329, 0.4597, 0.663], ["O", 0.2408, 0.2494, 0.0017], ["O", 0.8774, 0.7705, 0.6531], ["Sr", 0.4899, 0.082, 0.1139], ["Sr", 0.4557, 0.1727, 0.6913], ["O", 0.4795, 0.6355, 0.1769], ["Sr", 0.1452, 0.466, 0.3813], ["O", 0.8264, 0.7454, 0.2266], ["O", 0.2882, 0.2929, 0.7402], ["O", 0.4685, 0.1199, 0.9043], ["N", 0.7841, 0.3988, 0.9673], ["O", 0.5518, 0.2228, 0.5278], ["Sr", 0.8893, 0.1935, 0.7209], ["Al", 0.9535, 0.7998, 0.1791], ["Sr", 0.1729, 0.0634, 0.5911], ["O", 0.7687, 0.4259, 0.4195], ["Al", 0.8884, 0.2852, 0.9972], ["Sr", 0.7032, 0.0783, 0.527], ["Sr", 0.9048, 0.0173, 0.041], ["O", 0.079, 0.2329, 0.6485], ["O", 0.6235, 0.2502, 0.1095], ["O", 0.8966, 0.9883, 0.7023], ["Sr", 0.1828, 0.9137, 0.195], ["O", 0.9988, 0.3563, 0.9265], ["O", 0.1511, 0.7217, 0.783], ["Al", 0.7209, 0.3659, 0.1045], ["Sr", 0.393, 0.4671, 0.5068], ["Sr", 0.053, 0.9008, 0.8175], ["Sr", 0.4069, 0.7186, 0.9955], ["O", 0.7014, 0.1105, 0.7256], ["O", 0.8528, 0.4114, 0.7282], ["O", 0.8737, 0.1676, 0.9172], ["Sr", 0.1478, 0.4087, 0.0773], ["N", 0.6811, 0.4839, 0.1917], ["O", 0.5802, 0.9048, 0.4305], ["O", 0.5659, 0.3217, 0.7827], ["O", 0.4569, 0.1847, 0.3022], ["O", 0.0687, 0.7221, 0.226], ["O", 0.6422, 0.643, 0.7219], ["Al", 0.7243, 0.1728, 0.195], ["Al", 0.8038, 0.2846, 0.4068], ["Al", 0.9665, 0.3092, 0.2232], ["Sr", 0.7616, 0.9128, 0.3164], ["O", 0.1919, 0.0563, 0.3991], ["O", 0.9442, 0.287, 0.3678], ["O", 0.5417, 0.3927, 0.3743], ["O", 0.7156, 0.0332, 0.1559], ["N", 0.7339, 0.9201, 0.8859], ["O", 0.243, 0.3289, 0.5007], ["Al", 0.5855, 0.5679, 0.1031], ["Al", 0.754, 0.9761, 0.7505], ["O", 0.5136, 0.4689, 0.0178], ["Sr", 0.9616, 0.3932, 0.5608], ["Al", 0.6546, 0.483, 0.3435], ["Sr", 0.2563, 0.2268, 0.3161], ["Sr", 0.263, 0.5442, 0.792], ["Sr", 0.8833, 0.58, 0.332], ["Sr", 0.6775, 0.8472, 0.0654], ["Sr", 0.4042, 0.3165, 0.9086], ["O", 0.4203, 0.9792, 0.5969], ["O", 0.1061, 0.057, 0.9976]]}, "structure_after_r2scan": {"lattice_angstrom": [[11.918, 0.098, -0.023], [0.098, 12.113, -0.149], [-0.023, -0.149, 12.352]], "sites_fractional": [["O", 0.4905, 0.7547, 0.5811], ["Al", 0.5028, 0.6672, 0.6963], ["O", 0.8647, 0.9357, 0.4729], ["N", 0.8411, 0.2598, 0.1403], ["Al", 0.898, 0.4434, 0.8661], ["O", 0.4291, 0.7435, 0.7993], ["Al", 0.5594, 0.2458, 0.3845], ["O", 0.0824, 0.8802, 0.5838], ["O", 0.2893, 0.0741, 0.1487], ["Sr", 0.6296, 0.4947, 0.8634], ["O", 0.8164, 0.2474, 0.5451], ["Sr", 0.4557, 0.3804, 0.1885], ["O", 0.6495, 0.6167, 0.403], ["Sr", 0.1381, 0.7562, 0.4194], ["O", 0.2455, 0.8087, 0.044], ["O", 0.6622, 0.6497, 0.0127], ["O", 0.3058, 0.8279, 0.3218], ["Sr", 0.6667, 0.1872, 0.9028], ["Al", 0.1926, 0.3292, 0.6403], ["O", 0.9831, 0.4543, 0.2065], ["Sr", 0.0152, 0.6255, 0.6779], ["Al", 0.9338, 0.8935, 0.5911], ["Al", 0.5276, 0.8948, 0.5672], ["Sr", 0.7895, 0.7285, 0.8353], ["Sr", 0.7149, 0.7272, 0.5556], ["Sr", 0.2813, 0.828, 0.6822], ["O", 0.4962, 0.8968, 0.022], ["O", 0.2503, 0.5549, 0.989], ["Al", 0.1747, 0.1502, 0.0901], ["Sr", 0.5339, 0.9283, 0.8374], ["O", 0.9627, 0.9386, 0.2273], ["O", 0.2693, 0.4263, 0.2356], ["Sr", 0.1039, 0.6918, 0.9752], ["O", 0.6499, 0.9121, 0.6498], ["O", 0.2803, 0.607, 0.4125], ["Sr", 0.2725, 0.6358, 0.2019], ["O", 0.001, 0.585, 0.4794], ["Sr", 0.2983, 0.9769, 0.9562], ["O", 0.9295, 0.5834, 0.8862], ["Sr", 0.6645, 0.3765, 0.6208], ["O", 0.2089, 0.9957, 0.7764], ["Sr", 0.3868, 0.9995, 0.3789], ["Sr", 0.8515, 0.5859, 0.0773], ["N", 0.0848, 0.2196, 0.1882], ["O", 0.9331, 0.8008, 0.0362], ["Sr", 0.467, 0.7138, 0.3722], ["N", 0.7035, 0.1942, 0.3413], ["Sr", 0.999, 0.0835, 0.3572], ["Sr", 0.1345, 0.195, 0.85], ["O", 0.4371, 0.5409, 0.6748], ["O", 0.1373, 0.4618, 0.6709], ["O", 0.2457, 0.2444, 0.0042], ["O", 0.8816, 0.7769, 0.6604], ["Sr", 0.491, 0.0815, 0.1087], ["Sr", 0.4674, 0.1717, 0.6927], ["O", 0.4781, 0.6333, 0.1805], ["Sr", 0.1372, 0.47, 0.375], ["O", 0.8212, 0.748, 0.2243], ["O", 0.293, 0.2865, 0.7373], ["O", 0.4714, 0.1165, 0.9032], ["N", 0.7868, 0.3977, 0.9692], ["O", 0.5498, 0.2297, 0.5254], ["Sr", 0.8867, 0.2001, 0.7217], ["Al", 0.9502, 0.8007, 0.1801], ["Sr", 0.1849, 0.0645, 0.592], ["O", 0.7662, 0.4269, 0.4229], ["Al", 0.893, 0.2831, 0.9963], ["Sr", 0.7043, 0.0801, 0.5278], ["Sr", 0.9086, 0.0229, 0.0478], ["O", 0.0795, 0.233, 0.6521], ["O", 0.6206, 0.2518, 0.1097], ["O", 0.8957, 0.9958, 0.6933], ["Sr", 0.181, 0.9148, 0.1961], ["O", 0.0038, 0.3534, 0.9268], ["O", 0.1474, 0.7258, 0.786], ["Al", 0.7213, 0.3653, 0.1029], ["Sr", 0.3852, 0.4636, 0.5025], ["Sr", 0.041, 0.9071, 0.8171], ["Sr", 0.4142, 0.7124, 0.9972], ["O", 0.6969, 0.1131, 0.724], ["O", 0.8543, 0.415, 0.7314], ["O", 0.8814, 0.1644, 0.9152], ["Sr", 0.1488, 0.4076, 0.0761], ["N", 0.6845, 0.4835, 0.1945], ["O", 0.575, 0.9054, 0.4321], ["O", 0.5701, 0.3232, 0.7867], ["O", 0.4556, 0.1859, 0.3015], ["O", 0.0662, 0.7198, 0.2252], ["O", 0.6474, 0.6409, 0.7192], ["Al", 0.7225, 0.1747, 0.1946], ["Al", 0.8036, 0.2858, 0.4085], ["Al", 0.9653, 0.3083, 0.2226], ["Sr", 0.7532, 0.9145, 0.3155], ["O", 0.19, 0.0576, 0.3995], ["O", 0.9452, 0.2888, 0.3657], ["O", 0.5387, 0.3962, 0.372], ["O", 0.7119, 0.0342, 0.1546], ["N", 0.7381, 0.9225, 0.8795], ["O", 0.2309, 0.3313, 0.5008], ["Al", 0.5878, 0.5671, 0.1073], ["Al", 0.7539, 0.9784, 0.7463], ["O", 0.5169, 0.4679, 0.0195], ["Sr", 0.9642, 0.3923, 0.5609], ["Al", 0.6536, 0.4841, 0.3437], ["Sr", 0.2521, 0.2278, 0.3169], ["Sr", 0.2717, 0.5498, 0.7916], ["Sr", 0.8738, 0.5848, 0.3335], ["Sr", 0.6879, 0.8487, 0.0596], ["Sr", 0.4059, 0.3156, 0.9095], ["O", 0.4105, 0.9814, 0.5944], ["O", 0.1087, 0.0519, 0.999]]}, "run_times": ["r²SCAN and HSE06 on the channel's crystal in our DFT code (8 atoms): 44 s on 16 vCPUs (Intel Xeon).", "melt and quench of the insulator on the channel with PET-MAD, 10 runs (237 atoms): 472 to 1,606 s each on 16 vCPUs (AMD EPYC, Intel Xeon).", "r²SCAN relaxation of the stack in our DFT code, 10 runs (237 atoms): 484 to 1,150 s each on 16 vCPUs (AMD EPYC, Intel Xeon).", "melt, quench and vibrations of the glass with PET-MAD, on its energy's gradient, 6 runs (111 atoms): 2,372 to 3,263 s each on 4 vCPUs (AMD EPYC, Intel Xeon).", "r²SCAN relaxation of the glass in our DFT code, 6 runs (111 atoms): 110 to 718 s each on 16 vCPUs (AMD EPYC, Intel Xeon).", "levels of the glass in our DFT code, once with HSE06 and twice with dielectric-dependent PBE0, 6 runs (111 atoms): 264 to 877 s each on 16 vCPUs (AMD EPYC, Intel Xeon)."]}